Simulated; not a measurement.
{"formula": "SrEuAg2As2", "space_group": "P-3m1", "property": "band gap", "method": {"name": "HSE06, without phonons or spin–orbit coupling", "program": "our DFT code", "known_error": "In our tests on three rock-salt chalcogenides of divalent europium, HSE06's gap was 1 to 1.5 eV narrower than the measured one, and we have no test on its other compounds."}, "notes": ["With divalent europium this gap depends on the code: VASP's is usually about 0.3 eV narrower than our DFT code's.", "HSE06 with spin–orbit coupling isn't set up here for magnets.", "The remaining notes are on the crystal's structure and ground state.", "r²SCAN can make the volume of a compound of divalent Eu 5% too small.", "r²SCAN can choose the wrong magnetic order in a metal."], "caution": "The crystal's structure or ground state is in some doubt; see the notes after the results.", "values": {"band_gap_eV": 0.13, "gap_type": "direct", "valence_top_at": "Γ", "conduction_bottom_at": "Γ", "least_direct_gap_eV": 0.13, "band_gap_with_spin_orbit_eV": null}, "structure": {"cell": {"a": 4.526, "c": 8.229}, "sites": [["Sr", "1a", 0, 0, 0], ["Eu", "1b", 0, 0, 0.5], ["Ag", "2d", "1/3", "2/3", 0.258], ["As", "2d", "1/3", "2/3", 0.7436]], "relaxed_in": "r²SCAN", "starting_structure": "a calculated one from the Open Quantum Materials Database"}, "ground_state": {"method": "r²SCAN", "program": "our DFT code", "energy_above_hull_meV_per_atom": 3, "band_gap_eV": 0.0, "magnetic_order": "ferromagnetic", "kind_of_order_is_decided_in_this_method": false}, "notes_on_the_results": {"notes": ["Both edges belong to the majority spin.", "The remaining notes are on the crystal's structure and ground state.", "The magnetic order is undecided, since the lowest states are too close to rank with confidence.", "r²SCAN puts europium's filled 4f states too high, which often closes a gap, and then makes its magnetic order unreliable. In that functional the crystal's electrons nearly fill whole bands, so the real one may well be a semiconductor."]}, "run_times": {"this_property": ["Our DFT code, HSE06 single point with band energies, 4 runs (6 atoms, 144 k-points, bands at 4 k-points, spin-polarised): 27 to 89 s each on 16 vCPUs, summing to 3.3 min.", "Our DFT code, PBEsol+U single point, 2 runs (6 atoms, 36 k-points, spin-polarised): 8 to 10 s each on 4 vCPUs (Intel Xeon).", "Our DFT code, PBEsol+U search for the lowest filling of the orbitals (6 atoms, 36 k-points, spin-polarised, light settings): 15 s on 4 vCPUs (Intel Xeon).", "Together these used 54 vCPU-minutes."]}}